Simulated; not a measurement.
{"formula": "InN", "space_group": "P6_3mc", "property": "sound speeds, the Debye temperature, and rough estimates of the thermal conductivity", "method": {"name": "Christoffel's equation for sound, starting from the crystal as relaxed in revPBE", "program": "dft", "run_in": "revPBE", "by_quantity": ["Debye temperature, longitudinal speed of sound, transverse speed of sound: revPBE, from the elastic constants"], "in_general": "The elastic constants, from strained cells in the ground state's own method, give the speeds and the Debye temperature. Cahill's model gives the conductivity of a glass, and Slack's formula a rough one for the crystal, with no scattering calculated and the anharmonicity guessed from Poisson's ratio. In our test on 51 measured crystals, with r²SCAN's elastic constants, Slack's was typically off by a factor of 2.6, either way. The ground state's own program gives the stresses. Our own scripts fit the elastic constants to them, and apply the published formulas."}, "values": {"longitudinal_sound_speed_of_a_polycrystal_in_km/s": 5.32, "shear_sound_speed_of_a_polycrystal_in_km/s": 2.84, "Debye_mean_of_the_sound_speeds_in_km/s": 3.17, "highest_sound_speed_in_any_direction_in_km/s": 5.5, "lowest_sound_speed_in_any_direction_in_km/s": 2.68, "acoustic_impedance_of_a_polycrystal_in_MRayl": 34.8, "Debye_temperature_from_the_elastic_constants_in_K": 372, "least_lattice_thermal_conductivity_at_300_K_by_Cahill's_model_in_W/(m_K)": 0.85, "lattice_thermal_conductivity_at_300_K_by_Slack's_formula_in_W/(m_K)": null}, "structure": {"cell": {"a": 3.602, "c": 5.822}, "sites": [["In", "2b", "1/3", "2/3", 0], ["N", "2b", "1/3", "2/3", 0.3788]], "relaxed_in": "revPBE", "starting_structure": "a measured one from the Crystallography Open Database"}, "notes_on_the_results": {"notes": ["Sound, from the elastic constants by the DFT code's revPBE: in a polycrystal 5.32 km/s lengthwise and 2.84 in shear, from a bulk modulus of 115 GPa, a shear modulus of 52.8 GPa and a density of 6.54 g/cm³. Its acoustic impedance is 34.8 MRayl.", "The three waves' speeds in km/s are 5.42, 2.85 and 2.68 along a; 5.50, 2.68 and 2.68 along c. Over all directions they range from 2.68 to 5.50.", "Debye temperature: 372 K, from a mean speed of 3.17 km/s, which is over the single crystal's directions and weights the slowest waves most.", "Cahill's model gives 0.85 W/(m K) at 300 K for the conductivity that its lattice would have as a glass, which is roughly the least that it could have.", "In revPBE it is a metal, whose electrons carry and scatter heat, so Slack's estimate is left out."]}, "run_times": {"this_calculation": ["revPBE relaxation in a fixed cell for the elastic constants, 4 runs (4 atoms, 5,200 k-points): from 5 s (3 steps) to 37 s (4 steps) on 16 vCPUs (AMD EPYC), summing to 77 s."]}}